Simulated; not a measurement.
{"formula": "SmCu3Fe4O12", "space_group": "Im-3", "property": "altermagnetism and spin splitting", "method": {"name": "r²SCAN+U (U = 3 eV on Cu and 2.5 eV on Fe)", "program": "our DFT code", "known_error": "Its classing of a given order agreed with a second analysis for all 137 antiferromagnets in our tests, so it is as sure as the calculated order and structure."}, "notes": ["In the calculated order, spins are opposed in all of the Fe–Fe pairs at 3.69 Å and in none at 5.22 Å. The real crystal's pattern can be another.", "The class leaves out the moments of the 4f electrons that are held in the core, and so holds only while those have no order of their own.", "The remaining notes are on the crystal's structure and ground state.", "The measured crystal that matches it was made under high pressure, and may be only metastable at normal pressure.", "Sm is calculated as trivalent, with its 4f electrons held in the core, so their moment and levels are left out. Its PAW file is pslibrary's, regenerated with an added f projector that was set by agreement with VASP.", "Sm's empty 4f level may really lie below the conduction band, and narrow the gap.", "In our tests on oxides, the gap in r²SCAN with a U missed measured ones by 0.5 eV on average, and was about as often too wide as too narrow.", "r²SCAN+U can choose the wrong magnetic order, or give one to a crystal that really has none."], "structure": {"cell": {"a": 7.388}, "sites": [["Sm", "2a", 0, 0, 0], ["Cu", "6b", 0, 0.5, 0.5], ["Fe", "8c", 0.25, 0.25, 0.25], ["O", "24g", 0, 0.1661, 0.3092]], "relaxed_in": "r²SCAN+U (U = 3 eV on Cu and 2.5 eV on Fe)", "starting_structure": "a measured one from the Crystallography Open Database"}, "values": {"is_altermagnet_without_4f_moments": false, "largest_spin_moment_within_a_sphere_without_4f_moments_μB": 3.9, "best_other_order_less_best_altermagnet_meV_per_magnetic_atom": -56}, "ground_state": {"method": "r²SCAN+U", "program": "our DFT code", "energy_above_hull_meV_per_atom": 28, "magnetic_order_without_4f_moments": "antiferromagnetic"}, "notes_on_the_results": {"notes": ["It isn't an altermagnet, since a translation takes one spin's atoms to the other's, which makes the two spins' bands the same at every k-point. Of the orders that were searched, the best altermagnet lies 56 meV per Fe higher. That compares the best order of each sort on the structure and k-points of the search's rougher runs, and so leaves out what each gains by relaxing."]}}